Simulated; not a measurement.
{"formula": "LiMnScCl6", "space_group": "P-31c", "property": "magnetic ground state among collinear orders", "method": {"name": "r²SCAN+U (U = 1.7 eV on Mn)", "program": "dft", "known_error": "On oxides and halides with a U in our tests, it told rightly whether a magnet has a net moment or is an antiferromagnet in 158 of 184, missed measured ordered moments by 0.3 μB on average, and gave an order to 10 of 11 that really have none. Its competing phases and elements may have used any of our builds. Put on one zero, their energies agreed within 0.13 meV per atom in nine of ten, but about one magnetic run in fifty ended in another state."}, "notes": ["The moments are spins alone, and a site's is that within a sphere whose radius is about 0.4 of its atom's shortest bond.", "In our tests on five chlorides and bromides, the gap in r²SCAN with a U was up to 1.5 eV too narrow."], "caution": "Some of these results are doubtful; see the notes after them.", "structure": {"cell": {"a": 6.285, "c": 11.455}, "sites": [["Li", "2c", "1/3", "2/3", 0.25], ["Mn", "2b", 0, 0, 0], ["Sc", "2d", "2/3", "1/3", 0.25], ["Cl", "12i", 0.0062, 0.3407, 0.6263]], "relaxed_in": "r²SCAN+U (U = 1.7 eV on Mn)", "starting_structure": "a calculated one from the Alexandria database"}, "values": {"magnetic_order": "antiferromagnetic", "kind_of_order_is_decided_in_this_method": true, "net_moment_μB_per_formula_unit": 0.0, "site_moments_μB": {"Mn": [4.53, -4.53]}, "list_of_orders": [{"order": "the ground state's order (spins opposed in all of the Mn–Mn pairs at 5.73 Å and none at 6.29 Å)", "energy_meV_per_magnetic_atom": -1.1}, {"order": "spins opposed in none of the Mn–Mn pairs at 5.73 Å and 2/3 at 6.29 Å", "energy_meV_per_magnetic_atom": -0.7}, {"order": "spins opposed in half of the Mn–Mn pairs at 5.73 Å and 2/3 at 6.29 Å", "energy_meV_per_magnetic_atom": -0.6}, {"order": "spins opposed in half of the Mn–Mn pairs at 5.73 Å and none at 6.29 Å", "energy_meV_per_magnetic_atom": -0.5}, {"order": "parallel spins", "energy_meV_per_magnetic_atom": 0}]}, "ground_state": {"method": "r²SCAN+U", "program": "dft", "energy_above_hull_meV_per_atom": 30}, "notes_on_the_results": {"notes": ["By their coarse meshes of k-points, the list's energies can be several meV off.", "Spins are opposed in all of the Mn–Mn pairs at 5.73 Å and in none at 6.29 Å. The spins form alternating (001) layers, 5.7 Å apart.", "This is the lowest state found from six collinear starts. The list's distances and energies, per Mn, are from rougher runs with fewer k-points, on the structure relaxed from parallel spins. With the full k-points, and relaxed only where that promised a gain, this state lies 1.1 meV per Mn below parallel spins. Relaxing this order promised next to no gain, so its structure is the one to which the parallel start relaxed. The list leaves out further states, from −0.5 up."]}}